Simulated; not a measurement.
{"property": "adsorption energy", "adsorbate": "SiHCl3", "adsorbate_name": "trichlorosilane", "adsorbate_formula": "HCl3Si", "surface": "bare bixbyite Y₂O₃(111)", "series": ["Adsorption of the chlorosilanes on bare bixbyite Y₂O₃(111), changing the number of Cl", "Adsorption of SiHCl3 on bare oxides, changing the oxide", "Adsorption of SiHCl3 on bixbyite Y₂O₃(111), changing how the surface is ended"], "definition": "The energy of the slab with one adsorbate, less those of the relaxed clean slab and the free adsorbate, so that a negative one means binding. It has no zero-point, thermal or spin–orbit term.", "method": "Plane-wave PAW DFT, with a dipole correction and Gaussian smearing of 0.01 eV, extrapolated to none. r²SCAN+rVV10 relaxed the slabs at a cutoff of 570 eV with the Γ point. rev-vdW-DF2, RPBE-D3, HSE06-D3 and ωB97M-V are self-consistent single points on those structures, at 510 eV (570 for ωB97M-V). D3 is the dftd3 library's, with zero damping for RPBE and Becke–Johnson damping for HSE06. The free adsorbate is in a box, at Γ. The DFT code's cutoffs are the middle of a smooth edge, and its single points have its search for lower electronic states. The slab's runs have no spin, and that with the adsorbate was tested for a magnetic state.", "slab": "The slab was cut from the bulk crystal, with 3 trilayers, of which the lowest is held. Its back is bare and relaxed. Its cell has 72 O and 48 Y, and one adsorbate on one side, which is 0.52 per nm².", "search": "The learned potential PET-MAD with D3 and another learned potential proposed poses from 208 starts and 48 further moves. DFT took a few steps in 16 trials, and went on to relax 4. The search was for the whole molecule, and didn't look for its reactions, whose products may lie much lower. Starts were put in contact, so a barrier may lie between the gas and a structure here.", "known_errors": "Against 25 measured energies of small molecules on bare MgO, TiO₂ and ZnO, r²SCAN+rVV10 passed our check. It missed them by 0.12 eV on average (20% of their mean), always binding too strongly, and changes between like cases by 0.08 eV (23%). The other methods' errors in the energies were 9% in rev-vdW-DF2, 17% in RPBE-D3, 24% in HSE06-D3 and 19% in ωB97M-V. None of those adsorbates had Cl or Si, so this case counts as unchecked. In 76 adsorptions of molecules on silicon and, less often, its oxide and nitride, mostly weak ones, the mean differences from our values corrected to CCSD(T) were 8% (0.05 eV) for r²SCAN+rVV10, 10% for rev-vdW-DF2, 12% for ωB97M-V, 15% for RPBE-D3 and 17% for HSE06-D3. In 70 random cases, two searches that were at least as thorough as this one differed by over 0.05 eV in five (by up to 1.2 eV, or about 50%), and in a sixth only one of them found a minimum with the molecule whole. So a lower structure is missed in a few per cent or more. In 25 cases, 1.3 to 2 times the area moved the energy by 0.02 eV on average (1%), and 0.19 at most. In 27 cases on nine crystalline faces, a slab half as thick again moved it by 0.01 eV on average (1%) and 0.08 at most, but on rutile TiO₂(110) the thickness moved it by up to 0.3 eV (12%).", "adsorption_energy_eV": {"r²SCAN+rVV10": -1.83, "rev-vdW-DF2": -1.51, "RPBE-D3": -1.3, "HSE06-D3": -2.12, "ωB97M-V": -1.83}, "agreement": "The 5 functionals agree on the sign. They span 0.82 eV, or 45% of r²SCAN+rVV10's value.", "lower_product_from_another_start": {"about": "So in r²SCAN+rVV10 the whole adsorbate is at best metastable. The barrier to this wasn't calculated and may be high, and other products may lie lower.", "binding": "It is split into Cl2HSi (bonded to the surface's O) and Cl (bonded to the surface's Y). Within the adsorbate 1 Si–Cl bond opened.", "energy_from_the_same_zero_eV": {"r²SCAN+rVV10": -4.02, "rev-vdW-DF2": -3.61, "RPBE-D3": -3.39, "HSE06-D3": -4.22, "ωB97M-V": -4.21}}, "log10_of_the_desorption_rate_per_s": {"about": "Only an estimate, which takes the binding energy for the barrier. Its prefactor of 1e16 per second is assumed, and could be off by two or three powers of ten. Each 0.1 eV of error in the energy is about another, and r²SCAN+rVV10 mostly binds too strongly, so the true rate is probably higher, and may lie outside the range. A reaction may come first.", "150 °C": {"r²SCAN+rVV10": -6, "range_over_the_functionals": [-9, 1]}, "300 °C": {"r²SCAN+rVV10": 0, "range_over_the_functionals": [-3, 5]}}, "in_r²SCAN+rVV10": {"geometry": {"about": "A bond here is a distance within 0.4 Å of the sum of two covalent radii, or 0.3 Å with H.", "binding": "Its Si is bonded to 1 O of the surface; 2 of its Cl are each bonded to 1 Y of the surface; its H is bonded to 1 Y of the surface.", "bonds_to_the_surface": {"adsorbate Si (which had bonds to 3 Cl and 1 H) to surface O (which had bonds to 3 Y)": {"ang": [1.66], "bond_index_ICOBI": [0.73]}, "adsorbate Cl (which had bonds to 1 Si) to surface Y (which had bonds to 5 O)": {"ang": [2.85, 3.0], "bond_index_ICOBI": [0.31, 0.21]}, "adsorbate H (which had bonds to 1 Si) to surface Y (which had bonds to 5 O)": {"ang": [2.32], "bond_index_ICOBI": [0.14]}}, "height_of_its_lowest_Si_over_the_outermost_O_ang": 1.48, "its_most_changed_bonds_free_and_adsorbed_ang": {"Si–Cl": [[2.03, 2.288], [2.03, 2.12], [2.03, 2.076]], "Si–H": [[1.466, 1.563]]}, "largest_move_in_the_slab_but_for_H_ang": {"O": 0.34}, "shortest_distance_to_its_periodic_images_ang": 11.22}, "parts_of_the_energy_eV": {"straining_the_slab": 0.87, "straining_the_adsorbate": 2.64, "joining_the_two_in_those_shapes": -5.34}, "rVV10's_term_within_the_whole_eV": -0.36, "bader_charges_e": {"net_on_the_adsorbate's_atoms": -0.03, "at_its_closest_bonds_before_and_after": {"adsorbate Si (which had bonds to 3 Cl and 1 H)": [2.97, 3.03], "surface O (which had bonds to 3 Y)": [-1.48, -1.61], "adsorbate Cl (which had bonds to 1 Si)": [-0.77, -0.78], "adsorbate H (which had bonds to 1 Si)": [-0.66, -0.73]}}, "dipole_of_the_free_adsorbate_debye": 0.76, "shift_of_the_vacuum_level_on_adsorption_eV": 0.68, "vibrations": {"about": "Harmonic and unscaled. The slab is fixed but for atoms bonded to the adsorbate (unless 6.5 or more times as heavy as their partner), so some modes are partly the slab's. The zero-point change is with all of it fixed. The adsorbed list has only modes with over 12% of their kinetic energy on the adsorbate, so it may lack the Si–O stretching against the surface, in which mostly the slab's lighter atom moves. Modes against the surface are rough, and those under 100 cm⁻¹ aren't listed.", "free_per_cm": [2303, 805, 803, 595, 593, 489, 250, 173, 173], "adsorbed_per_cm": [1750, 1184, 960, 821, 550, 495, 440, 333, 299, 255, 235, 210, 195, 187, 177, 146, 119], "change_of_zero_point_energy_on_adsorption_eV": 0.03}, "structure": {"about": "In Å, from the slab's nearest atom, with z along the outward normal.", "cell_ang": [[14.966, 0.0, 0.0], [-7.483, 12.961, 0.0], [0.0, 0.0, 29.0]], "adsorbate": ["Si 0.26 0.28 1.62", "H 1.08 1.57 1.32", "Cl 1.78 -0.33 2.90", "Cl -0.87 -1.65 2.09", "Cl -1.33 1.47 2.34"], "nearest_atoms_of_the_slab": ["O 0.00 0.00 0.00", "Y 1.79 1.31 -0.88", "Y -0.21 -2.32 -0.59", "Y -1.92 1.51 -0.60", "O 0.00 2.59 -1.45", "O -2.32 -3.01 -0.46", "O 3.40 0.01 -0.36", "O -2.35 3.53 -0.23", "O 3.49 2.70 -1.23", "O 1.84 -2.86 -0.19", "O -3.78 0.36 -0.34"]}}, "orbital_levels_from_the_vacuum_eV": {"about": "A thin slab's edges differ from a thick crystal's, and may be those of either face. An empty level within 1.2 eV of the vacuum is left out.", "r²SCAN+rVV10": {"clean_slab_over_the_whole_zone": {"highest_filled": -5.7, "lowest_empty": -2.19}, "free_adsorbate": {"highest_filled": -8.33}, "with_the_adsorbate_on_the_mesh": {"highest_filled": -6.37, "lowest_empty": -2.82, "shares_of_those_on_the_adsorbate": [0.0, 0.01]}}, "HSE06": {"clean_slab_over_the_whole_zone": {"highest_filled": -6.37, "lowest_empty": -1.99}, "free_adsorbate": {"highest_filled": -9.01}, "with_the_adsorbate_on_the_mesh": {"highest_filled": -7.05, "lowest_empty": -2.64, "shares_of_those_on_the_adsorbate": [0.0, 0.01]}}}, "runs_below": "They are those on the slab with its adsorbate, and any that ran out of memory. The references' had like inputs, and are left out with their warnings. The first steps were stopped after six on purpose, which the DFT code can call a failure.", "run_times": ["relaxations with a learned potential, and not DFT (125 atoms): 12 s on one shared H100.", "search for poses with the learned potential PET-MAD-S 1.6.0 and D3 (125 atoms): 990 s on 16 vCPUs (Intel Xeon).", "r²SCAN+rVV10 first steps from several poses in the DFT code, 5 runs (125 atoms): 236 to 2,135 s each on 8 vCPUs (AMD EPYC, Intel Xeon).", "r²SCAN+rVV10 relaxation, 3 runs (125 atoms): 48 to 383 s each on 8 vCPUs (AMD EPYC, Intel Xeon).", "r²SCAN+rVV10 forces at displaced structures, for vibrations, in the DFT code (125 atoms): 1,802 s on 8 vCPUs (AMD EPYC).", "r²SCAN+rVV10 single point, 2 runs (125 atoms): 190 to 210 s each on 16 vCPUs (AMD EPYC, Intel Xeon).", "rev-vdW-DF2 and RPBE single points, 2 runs (125 atoms): 117 to 207 s each on 8 vCPUs (Intel Xeon).", "HSE06 single point, 2 runs (125 atoms): 640 to 695 s each on 8 vCPUs (AMD EPYC).", "run in the DFT code that needed more memory, 2 runs: 269 to 709 s each on 8 vCPUs (AMD EPYC, Intel Xeon).", "ωB97M-V single point, 2 runs (125 atoms): 1,632 to 1,916 s each on 16 vCPUs (AMD EPYC, Intel Xeon)."]}